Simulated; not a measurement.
{"film": "amorphous In–Ga–Zn oxide (In:Ga:Zn = 1:1:2)", "defect": "one added H", "method": "Plane-wave PAW DFT in VASP 6.6.1, with the potentials In_d, Ga_d_GW, Zn, O and H, at 450 eV, in a periodic amorphous cell of about 72 metal atoms, made self-consistent at the one k-point (¼, ¼, ¼). Each run begins with a rough one in PBEsol, which in a charged cell gives a BRMIX warning, as it starts from neutral atoms. Every run is a single point at a structure that r²SCAN relaxed in our DFT code, in a cell that a learned potential had quenched. A defect's structure is a minimum from a search about one site. It needn't be the lowest there, nor its charge the stable one. The cell has one defect for about 100 O, and a uniform background cancels any charge. Its O are matched to the perfect film's by the least movement, which also names any vacant site, and a distance from the defect is from the nearest of that site and its H. r²SCAN and LAK are meta-GGAs, and HSE06 is a screened hybrid. A shift is a core electron's binding energy, as XPS sees it, less its element's mean in the perfect cell. An initial-state shift has no hole, and is that of the depth of r²SCAN's 1s level, for the metals too. A shift with the hole comes from the cost in total energy of taking an electron from one atom's O 1s, In 3d, Ga 2p or Zn 2p shell and out of the cell, while the valence electrons relax, without spin, and the atoms and the other core electrons are held. That cost less the 1s level's depth is set against its mean over eight O, or two atoms of that metal, drawn at random from the perfect cell, and the difference is added to the initial-state shift. A defect's cell is aligned with the perfect one on the levels of the half of the atoms that lie furthest from the defect. The atoms described are any hydroxyl's O, the nearest metal to any H on metal and, where electrons are trapped, the nearby metal or pair of metals whose spheres gain most s electrons in r²SCAN. Beside an H, those must also match the metals that hold the electrons in our DFT code. If that leaves no O or no metal, the most changed one is added, which is that within 4 Å whose 1s level the defect moves most, up or down. In, Ga and Zn count as bonded to O within 2.65, 2.35 and 2.5 Å, and to H within 2.45, 2.2 and 2.25, and H to O within 1.3.", "film's_making": "The film is modelled by 8 cubic, periodic and stoichiometric cells of 162 atoms, with no surface and no hydrogen of their own. A learned potential cooled each from a melt, at 30 K/ps from 1,900 to 700 K, at no pressure. Most compositions were cooled more slowly, but those like this one then tend to crystallise. r²SCAN relaxed the cells to zero pressure, though a cube keeps a shear stress of about 1 GPa, and aged them: it put a vacancy (neutral, and +2) or a proton at each O, or a hydride beside each metal atom, relaxed, undid that and relaxed again, and kept any form that was over 0.04 eV lower with no O–O or metal–metal bond. A wider search can still find lower ones. A sputtered or ALD film isn't made so, and its structure may differ.", "known_errors": "An initial-state shift can have the wrong sign beside a defect: in our first 450 or so defects, r²SCAN's hole added 0.4 to 1.0 eV at a hydroxyl, and took 0.3 to 1.0 eV from a metal with trapped electrons, 0.2 ± 0.1 from a hydride's metal and 0.1 ± 0.2 from an O beside a vacancy. Beside a charged defect that was alone, with no free carriers, the shifts would be roughly 0.2 eV higher for each positive charge and lower for each negative one, which can be 100% of them, and that isn't added. The few drawn atoms leave the zero of the shifts with a hole unsure by about 0.04 eV, or 8% of a shift of 0.5 eV. In five defects' cells, a cutoff of 600 eV or four k-points moved r²SCAN's shifts by at most 0.01 eV, or 2% of their mean size. Between gases, such shifts were within about 5% of those of PySCF with all electrons, though each metal had only two or three gases. No larger cell was tried, and no second code has repeated a film.", "lab_check": "Against hydroxyls' measured O 1s shifts in eight crystalline hydroxides and oxyhydroxides, r²SCAN's were 14% (0.16 eV) off on average, mostly too small, which passes our bar of 25%. LAK's and HSE06's were 12% off. In amorphous InGaZnO₄, ZnGa₂O₄ and ZnAl₂O₄, seven separations of O 1s from a metal's line, less the same in that metal's own oxide, were 92% (0.23 eV) off in r²SCAN, which misses that bar, though the sources themselves scatter by 0.1 to 0.3 eV. The shifts of metal–metal bonds in GaSe and InSe had the right sign and were 33% too small, but are too few for a test. No shift at a vacancy or a hydride was checked.", "series": "XPS shifts: added H atoms in amorphous In–Ga–Zn oxide (In:Ga:Zn = 1:1:2)", "cell": {"name": "cell 3, site 109", "atoms_with_no_defect": "In18 Ga18 Zn36 O90", "side_Å": 12.61, "film's_density_g/cm³": 5.67}, "charge": "−1", "hydrogen_is": "H on metal", "atoms_within_4_Å_of_the_defect_or_described_below,_by_their_numbers_in_this_cell,_xyz_in_Å": "H 162: 0.00 0.00 0.00; Ga 27: 0.53 1.45 -0.22; Zn 42: -1.43 -0.95 0.87; O 154: 0.05 -0.43 2.19; Zn 69: -1.10 0.28 -2.03; O 136: 0.42 -0.85 -2.14; O 105: -0.93 2.12 -1.19; O 118: -2.54 -0.10 -0.58; O 79: 1.23 2.17 1.30; O 121: 2.08 1.44 -1.28; O 148: -1.09 -2.73 0.11; In 7: 1.76 -1.59 1.76; Zn 36: -2.56 1.87 -0.02; Ga 22: 2.03 0.02 -2.49; O 109: 2.04 -2.54 -0.13; In 16: 0.46 -2.87 -1.65; In 17: 0.28 1.46 3.11; O 158: 3.34 -0.28 0.92; O 140: -2.40 1.88 1.87; O 107: -2.73 -1.42 2.39; Zn 40: -0.97 -1.45 3.58; In 12: 3.56 1.77 0.34", "about_this_form": ["This form came from a search for H on metal, which usually isn't the lowest at this charge: in r²SCAN a hydroxyl beside a metal–metal bond is often lower.", "The film doesn't go back once this defect is undone, so its changes include a lasting rearrangement."], "atoms": [{"line": "O 1s of atom 154", "is": "the most changed O within 4 Å", "neighbours_(and_how_many_O_each_metal_has)": "Zn at 2.00 Å (5 O), Zn at 2.05 Å (4 O), In at 2.10 Å (5 O), In at 2.12 Å (5 O); H at 2.23 Å", "from_the_defect_Å": 2.23, "in_the_perfect_film": "Ga at 1.92 Å (4 O), Zn at 2.00 Å (4 O), In at 2.19 Å (5 O), In at 2.38 Å (5 O)", "moved_from_there_Å": 1.04, "initial-state_shift_in_r²SCAN_eV": 0.07, "of_which_the_change_from_the_perfect_film_eV": -0.76, "shift_with_the_hole_eV": {"r²SCAN": -0.1, "LAK": -0.12, "HSE06": -0.07}}, {"line": "Ga 2p of atom 27", "is": "the nearest metal to an H on metal", "neighbours": "O at 1.81, 1.88 and 1.88 Å; H at 1.56 Å; nearest metal Zn at 2.71 Å", "from_the_defect_Å": 1.56, "in_the_perfect_film": "O at 1.85, 1.87, 1.88 and 1.92 Å; nearest metal Zn at 2.82 Å", "moved_from_there_Å": 0.25, "initial-state_shift_in_r²SCAN_eV": 0.36, "of_which_the_change_from_the_perfect_film_eV": -0.19, "shift_with_the_hole_eV": {"r²SCAN": 0.22, "LAK": 0.18, "HSE06": 0.2}}], "other_atoms_within_4_Å": {"columns": "the atom (and its neighbours), its distance from the defect in Å, its initial-state shift in r²SCAN, and the change in that from the perfect film, in eV", "rows": ["Zn 42 (4 O and 1 H, was 4 O) 1.93 0.49 0.13", "Zn 69 (4 O) 2.33 0.52 -0.08", "O 136 (InGaZn) 2.34 -0.09 -0.45", "O 105 (GaZn3) 2.60 0.71 -0.08", "O 118 (GaZn3) 2.61 0.12 0.06", "O 79 (In2GaZn) 2.81 0.21 0.14", "O 121 (InGa2Zn) 2.84 0.61 0.08", "O 148 (In2Zn2) 2.94 0.21 0.14", "In 7 (5 O) 2.95 0.13 -0.20", "Zn 36 (4 O) 3.17 0.24 0.00", "Ga 22 (4 O) 3.21 0.03 -0.09", "O 109 (In2Zn2) 3.26 0.32 0.03", "In 16 (6 O) 3.34 0.36 -0.04", "In 17 (5 O) 3.45 -0.14 -0.26", "O 158 (In3Zn) 3.48 0.28 0.02", "O 140 (InZn2) 3.58 -0.06 0.05", "O 107 (In2Zn2) 3.90 0.16 -0.23", "Zn 40 (5 O, was 4 O) 3.99 0.04 -0.12", "In 12 (6 O) 3.99 -0.01 0.15"]}, "initial-state_shifts_in_r²SCAN_of_the_cell's_90_O": {"mean_change_from_the_perfect_film_of_the_11_within_4_Å_eV": -0.09, "greatest_eV": {"here": 0.74, "at_the_same_sites_in_the_perfect_film": 0.84}, "number_over_+0.8_eV": {"here": 0, "at_the_same_sites_in_the_perfect_film": 1}}, "rough_addition_to_the_shifts_beside_the_defect_if_it_were_alone,_with_no_background_or_free_carriers,_as_a_point_charge_in_the_film's_calculated_static_permittivity_eV": -0.23, "mean_seconds_for_one_hole_on_16_vCPUs,_with_the_last_two_starting_from_r²SCAN's_orbitals": {"the start in PBEsol": 166, "r²SCAN": 361, "LAK": 367, "HSE06": 2068}, "run_times": ["r²SCAN ground state, with core levels and field gradients, in VASP, 2 runs (162 to 163 atoms): 491 to 627 s each on 16 vCPUs (Intel Xeon).", "single points with a core hole in r²SCAN, then LAK, then HSE06, in VASP, 2 runs (163 atoms): 2,696 to 3,229 s each on 16 vCPUs (AMD EPYC, Intel Xeon).", "LAK ground state, with core levels and field gradients, in VASP (163 atoms): 658 s on 16 vCPUs (Intel Xeon).", "HSE06 ground state, with core levels and field gradients, in VASP (163 atoms): 2,689 s on 16 vCPUs (Intel Xeon)."]}